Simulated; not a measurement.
{"material": "amorphous Co₇₀B₁₈Fe₁₂", "nominal_atomic_percent": {"B": 18.0, "Co": 70.0, "Fe": 12.0}, "how_its_cells_were_made": "The learned potential PET-OMat-S 1.0 cooled 4 melts of about 100 atoms (starting temperature 2600 to 2800 K) at 73 to 78 K/ps, with its pressure corrected to DFT's, to 45% of their starting temperature, and then to 300 K in a few ps. VASP, in r²SCAN at one k-point, with collinear spin from a ferromagnetic start, then relaxed each glass's atoms and volume at 0 K. So fast a quench leaves more disorder than a real glass has, and the composition may really crystallise or unmix.", "cell": "Number 1 of 4. One cell's values scatter about the glass's.", "atoms_in_the_cell": {"B": 18, "Co": 70, "Fe": 12}, "structure": {"method": "A learned potential's quench, relaxed in r²SCAN by VASP.", "cubic_cell_side_angstrom": 10.003, "positions_angstrom": {"B": [[1.83, 3.3, 4.1], [8.85, 2.78, 3.86], [1.94, 2.93, 0.05], [9.25, 3.33, 9.53], [3.08, 9.75, 1.14], [4.15, 5.65, 4.49], [6.09, 7.15, 2.1], [5.3, 9.47, 7.49], [6.55, 0.72, 2.24], [8.25, 9.41, 4.24], [9.32, 6.21, 3.69], [5.49, 1.86, 3.2], [1.99, 9.11, 8.03], [0.08, 6.07, 8.22], [6.22, 9.75, 0.64], [8.53, 9.81, 7.25], [5.68, 3.16, 0.91], [2.34, 2.4, 6.96]], "Co": [[5.12, 7.07, 5.73], [0.63, 2.61, 5.68], [4.66, 8.55, 1.6], [1.99, 9.63, 3.18], [6.28, 5.16, 1.25], [6.91, 2.73, 4.72], [4.12, 0.26, 3.31], [1.95, 0.49, 9.43], [2.37, 1.53, 1.51], [7.14, 2.74, 2.23], [7.83, 4.69, 3.86], [4.25, 6.21, 2.22], [4.47, 6.54, 9.65], [5.45, 4.44, 5.52], [4.44, 2.85, 7.25], [9.04, 4.03, 1.72], [0.73, 4.65, 9.67], [6.03, 6.06, 3.78], [0.68, 2.0, 3.16], [6.98, 8.89, 6.16], [3.39, 2.61, 3.2], [9.73, 9.77, 8.91], [6.7, 3.54, 7.36], [7.12, 9.54, 8.69], [0.43, 6.03, 1.97], [5.1, 4.07, 9.2], [1.01, 7.17, 4.38], [8.04, 6.58, 2.17], [7.38, 3.47, 9.85], [1.43, 3.81, 1.9], [9.57, 8.34, 2.95], [8.63, 0.91, 2.94], [0.11, 1.99, 0.66], [0.34, 0.16, 4.52], [2.48, 1.32, 5.07], [3.66, 8.05, 7.52], [0.95, 7.6, 7.2], [3.39, 0.61, 7.39], [8.5, 1.07, 5.64], [8.81, 4.55, 8.03], [2.06, 7.71, 2.0], [0.21, 4.43, 4.06], [7.89, 0.98, 0.56], [4.72, 2.01, 5.11], [2.32, 6.23, 8.43], [2.74, 8.21, 9.83], [2.79, 4.0, 8.46], [3.67, 2.02, 9.39], [0.56, 9.74, 1.29], [1.06, 4.67, 6.95], [2.49, 5.75, 0.73], [4.64, 9.59, 9.37], [5.96, 7.57, 7.91], [5.23, 3.93, 3.14], [5.96, 1.7, 9.03], [8.63, 5.82, 0.08], [6.55, 7.6, 0.21], [8.48, 7.5, 8.06], [2.7, 6.37, 5.93], [6.73, 5.62, 8.76], [6.54, 0.48, 4.27], [9.39, 8.6, 5.84], [0.78, 2.57, 8.33], [4.55, 9.6, 5.59], [8.65, 8.48, 0.48], [8.64, 3.67, 5.93], [4.5, 5.49, 7.44], [7.27, 8.91, 2.3], [7.11, 5.89, 6.43], [4.89, 1.34, 1.29]], "Fe": [[3.72, 3.82, 1.12], [8.47, 1.82, 8.11], [2.22, 8.97, 5.7], [5.66, 8.4, 3.86], [0.55, 7.37, 9.87], [3.04, 4.01, 5.58], [9.4, 6.04, 5.93], [6.31, 1.2, 6.74], [2.43, 5.31, 3.39], [7.82, 7.33, 4.55], [3.41, 7.69, 3.98], [0.81, 0.58, 6.97]]}}, "density": {"method": "The volume that VASP's r²SCAN gave after the learned potential's quench.", "known_error": "Against 31 measured amorphous metals it was 3% high on average, and its root-mean-square error in a change was 9%.", "g_per_cm3": 8.28}}